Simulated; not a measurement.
{"formula": "KLuW2O8", "space_group": "C2/c", "property": "the electronic and static permittivities, Born charges and optical vibrations at Γ", "method": {"name": "the dielectric response, starting from the crystal as relaxed in PBE0", "program": "our DFT code", "run_in": "PBE0", "by_quantity": ["birefringence: PBE0, of the electrons alone, at long wavelengths; in size", "refractive index: PBE0, of the electrons alone, at long wavelengths"], "in_general": "Perturbation theory gives the electronic permittivity and, except in most magnets, the Born charges. Where it can't take the ground state's functional, another stands in. Harmonic vibrations give the ions' part. Against measurements, r²SCAN's electronic permittivity was typically 5% off (HSE06's 2%), at worst 31% high or 66% low, and the top frequency 3%. Across 120 crystals, r²SCAN's static permittivity was typically 4% off below 20, and 21% above. Our DFT code gives the electrons' response and force constants. A repeat uses VASP. Our own scripts take slopes where runs give only forces or Berry phases, impose symmetry and sum rules, find the modes, and apply Gonze and Lee's formulas.", "caveats": ["Our DFT code calculated the response to a field and the vibrations at Γ by perturbation theory in PBE0, for the relaxed crystal. The force constants come from a coarser k-mesh than usual, and are corrected by the change that r²SCAN shows between the two. The field's k-mesh was a little too coarse. So the response is corrected by two thirds of the change that r²SCAN shows from that mesh to a converged one, since HSE06's electronic permittivity changed by about that share in our tests.", "Those differ slightly, which adds to the error of any difference between the runs, and can by itself fail a check."]}, "structure": {"cell": {"a": 10.705, "b": 10.285, "c": 7.499, "beta": 131.06}, "sites": [["K", "4e", 0, 0.2027, 0.25], ["Lu", "4e", 0, 0.7739, 0.25], ["W", "8f", 0.197, 0.4989, 0.2343], ["O", "8f", 0.0201, 0.391, 0.9649], ["O", "8f", 0.1306, 0.0875, 0.6924], ["O", "8f", 0.1911, 0.4256, 0.4433], ["O", "8f", 0.2169, 0.1543, 0.1205]], "relaxed_in": "PBE0", "starting_structure": "a measured one from the Crystallography Open Database"}, "values": {"electronic_permittivity": 3.85, "static_permittivity": 12.9, "refractive_index": 1.962, "birefringence": 0.076, "lowest_optical_vibration_at_Γ_in_cm⁻¹": 59, "highest_vibration_at_Γ_without_the_longitudinal_shift_in_cm⁻¹": 968, "highest_vibration_at_Γ_with_the_longitudinal_shift_in_cm⁻¹": 968}, "notes_on_the_results": {"notes": ["Our DFT code calculated the response to a field and the vibrations at Γ by perturbation theory in PBE0, for the relaxed crystal. The force constants come from a coarser k-mesh than usual, and are corrected by the change that r²SCAN shows between the two. The field's k-mesh was a little too coarse. So the response is corrected by two thirds of the change that r²SCAN shows from that mesh to a converged one, since HSE06's electronic permittivity changed by about that share in our tests. Uncorrected, its mean is 3.81.", "Electronic permittivity ε∞, with the ions held: 3.70 along b, and from 3.85 to 4.00 in the plane of a and c, with a mean of 3.85. Well below the gap and above the vibrations, the mean gives a refractive index of 1.962, and the birefringence is 0.076.", "Born charges in e, as means over directions, with their range over an element's sites: K +1.25, Lu +4.59, W +5.89, O −2.40 to −2.08.", "Static permittivity, with the ions free and the cell held: 11.7 along b, and from 11.7 to 15.3 in the plane of a and c, with a mean of 12.9. Of the 9.02 that the ions add to the mean, 1.23 comes from the vibration at 151 cm⁻¹ (kinetic energy 44% K, 23% W, 19% Lu and 14% O), 1.23 from that at 269 cm⁻¹ (86% O and 14% W) and 0.96 from that at 136 cm⁻¹ (63% K, 16% Lu and 14% W). The lowest vibration that adds 0.1 or more is at 102 cm⁻¹ (44% Lu and 41% W), and adds 0.29. The polar vibrations' mean frequency, weighted by what each adds and taken over inverse squares, is 178 cm⁻¹.", "Optical vibrations at Γ, without the longitudinal shift, run from 59 to 968 cm⁻¹, and number 69. The lowest one's kinetic energy is 58% Lu and 33% W, and the highest one's 97% O. With the field that a long polar wave brings, the highest frequency in any direction is 968 cm⁻¹."]}, "run_times": {"this_calculation": ["Our DFT code, PBE0 DFPT Γ-point phonons with their ground state (24 atoms, 16 k-points): 33 min on 16 vCPUs (AMD EPYC).", "Our DFT code, r²SCAN DFPT Γ-point phonons with their ground state, 2 runs (24 atoms): 32 s (16 k-points) and 35 s (3×3×3 k-mesh) on 16 vCPUs (AMD EPYC).", "Our DFT code, PBE0 single point (24 atoms, 2×2×2 k-mesh): 18 s on 16 vCPUs (Intel Xeon).", "Our DFT code, PBE0 DFPT permittivity and Born charges with their ground state (24 atoms, 2×2×2 k-mesh): 13 min on 16 vCPUs (AMD EPYC).", "Our DFT code, r²SCAN DFPT permittivity and Born charges with their ground state (24 atoms, 2×2×2 k-mesh): 1.8 min on 16 vCPUs (Intel Xeon).", "Our DFT code, r²SCAN DFPT permittivity and Born charges with their ground state (24 atoms, 3×3×3 k-mesh, further k-points of its own for the field's response): 13 s on 16 vCPUs (AMD EPYC).", "Together these used 13 vCPU-hours."]}}